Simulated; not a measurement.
{"formula": "SnS2", "space_group": "R-3m", "property": "point defect", "of": {"defect": "interstitial H"}, "method": {"name": "r²SCAN+rVV10 supercell at one k-point, searched from several starting structures in PBEsol, corrected for its size, and set against HSE06's band edges", "program": "VASP 6.6.1, with our DFT code for the band edges and the permittivity, and pydefect 0.10.1 for the correction", "known_error": "This sort of defect wasn't checked systematically, but donors' levels deeper than 0.1 eV were 0.4 eV from measured ones on average, and anion vacancies' 0.6 eV; formation energies were 0.5 eV off for Schottky and Frenkel pairs, nearly all in halides, and a like calculation of neutral oxygen vacancies was 0.8 eV off."}, "notes": ["Charges from +1 to −1 were calculated, in a supercell of 63 atoms whose images lie 9.7 Å apart. There, at one mean-value k-point, away from Γ, VASP relaxed twelve defect structures with PBEsol, and then, with r²SCAN+rVV10, the best at each charge that the defect held. A relaxation stops, often at its first step in the second functional, once it is predicted to gain under 4 meV more in the first or 8 meV in the second, and that gain is counted. One that runs out of steps may have up to 50 meV left. The size correction (after Kumagai and Oba) uses a static permittivity of 5.6 to 16.9 by axis.", "Only its likeliest places were calculated, so a lower one may have been missed. Only the nearest neighbours are listed, so longer bonds may be left out.", "The remaining notes are on the crystal's structure and ground state.", "The gap in r²SCAN+rVV10 is typically 20 to 30% too narrow, by our tests."], "caution": "Some of these results are doubtful; see the notes after them.", "values": {"host_band_gap_eV": 2.27, "stable_charges": [1, 0], "further_charges_may_be_stable": true, "transition_levels": [{"charges": "+1/0", "above_valence_band_eV": null, "below_conduction_band_eV": null}], "formation_energy_with_fermi_level_at_valence_band_top_eV": {"+1": -0.52, "0": null, "-1": 3.7}, "formation_energy_with_fermi_level_in_mid_gap_eV": 0.61, "growth_for_these_energies": {"favours_the_defect": "most", "chemical_potentials_from_elements_at_0_K_eV": {"H": -0.71}, "in_equilibrium_with": ["H₂ gas at 1000 K and 1 bar"]}, "unpaired_electrons": {"+1": 0, "0": 1}}, "structure": {"cell": {"a": 3.661, "c": 53.699}, "sites": [["Sn", "3a", 0, 0, 0], ["Sn", "6c", 0, 0, 0.4445], ["S", "6c", 0, 0, 0.1385], ["S", "6c", 0, 0, 0.2494], ["S", "6c", 0, 0, 0.3606]], "relaxed_in": "r²SCAN+rVV10", "starting_structure": "a calculated one from the Materials Cloud three-dimensional crystals database, as copied in the data set Massive Atomic Diversity"}, "ground_state": {"method": "r²SCAN+rVV10", "program": "our DFT code", "energy_above_hull_meV_per_atom": 0, "magnetic_order": "none"}, "notes_on_the_results": {"notes": ["Aligned by the mean electrostatic potential, HSE06's valence-band top lies 0.39 eV below r²SCAN+rVV10's, and its conduction-band bottom 0.19 eV above r²SCAN+rVV10's, whose gap is 1.69 eV with the supercell's settings. These values leave out spin–orbit coupling, which hardly changes the ground state's gap. Unless it is said below, a deep level stays put while those edges move, so its depth changes by that edge's shift.", "It isn't known whether the defect can turn negative.", "At a charge of +1, it has 1 S at 1.39 Å. At a charge of 0 the defect has the localised electron. 31% of its orbital is on one Sn, with 37% in all on four S nearby. The Sn's 6 bonds to S, of 2.46 to 2.93 Å, lengthen by between 0.00 and 0.11 Å. Farther out, one H at 4.26 Å moves most, by 0.42 Å.", "At a charge of −1 it or the atoms near it can rearrange, but the best such structure that was found misses being stable by 0.01 eV where it comes nearest: it has 1 S at 1.37 Å.", "The following capture's numbers are only for information, and aren't settled, since the energy of one of its two charges isn't. At a charge of 0 the defect can capture a hole from the valence-band top, which frees 1.94 eV. The atoms then move, by 3.6 amu^½ Å in mass-weighted distance, and give 0.50 eV to phonons, so the emission peaks at 1.44 eV. Of that relaxation, 0.18 eV is the correction for the cell's size, mostly for the ions' polarisation beyond it. The motion and its forces are only those within the cell. By the forces that set off that motion, the phonons' mean energy is 39 meV, and so the Huang–Rhys factor is 13. That makes the band 0.33 eV wide at half its height in the cold, and 0.41 eV at 300 K. The two states' parabolas cross 1.0 eV up, which is the classical barrier to capture without light. Any error in HSE06's gap passes into these energies.", "At a charge of 0 the electron is loosely trapped. In our tests such ones came out up to 1.1 eV deeper than in HSE06, so that charge's energy and levels aren't settled.", "These numbers aren't settled, and are only for information. With the Fermi level at the valence-band top, the formation energy came out at 1.42 eV at a charge of 0. A localised carrier's energy is from an orbital of the distorted cell without it, and moves with its band edge from r²SCAN to HSE06. Counted from the valence-band top, the runs put the level (+1/0) at 1.94 eV.", "H₂ is taken as no richer than at 1000 K and 1 bar, and all else is at 0 K. Steam and hydrogen's other gaseous compounds are counted only as solids at 0 K, so in a crystal that hydrogen reduces easily the true formation energy is higher. With the Fermi level less than 0.52 eV above the valence-band top its energy is below zero, so it would form until it had pushed the Fermi level back."]}, "run_times": {"this_property": ["Our DFT code, r²SCAN single point, 2 runs (9 atoms): 4 s (49 k-points) and 8 s (200 k-points) on 4 vCPUs (AMD EPYC).", "Our DFT code, r²SCAN single point with band energies, 3 runs (9 atoms): from 6 s (49 k-points, bands at 28 k-points) to 8 s (49 k-points, bands at 39 k-points) on 4 vCPUs (AMD EPYC), summing to 21 s.", "Our DFT code, HSE06 single point with band energies (9 atoms, 49 k-points, bands at 2 k-points): 26 s on 16 vCPUs (AMD EPYC).", "Our DFT code, r²SCAN DFPT Γ-point phonons, permittivity and Born charges with their ground state (9 atoms, 100 k-points, further k-points of its own for the field's response): 23 s on 16 vCPUs (AMD EPYC).", "pydefect, finite-size charge corrections, 18 runs: 2 to 5 s each on 4 vCPUs, summing to 57 s.", "Its runs, timed or not, include those on the perfect crystal, and any on an element, but not those behind its hull of competing phases."]}}